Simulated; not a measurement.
{"formula": "YFe2SiP", "space_group": "I4mm", "property": "band gap", "method": {"name": "HSE06, without phonons or spin–orbit coupling", "program": "dft", "known_error": "In our tests HSE06 closed several narrow gaps, of up to 0.3 eV, and an optical one of 0.75 eV. A zero can also be false where the real crystal has a lower symmetry."}, "notes": ["The run keeps the crystal's symmetry, so it could miss a gap that needs orbitals or charges to order.", "The remaining notes are on the crystal's structure and ground state.", "r²SCAN puts the magnetic metals Cr, Fe and Co too low in energy beside many of their compounds, so one that has been made can seem unstable, most of all where that element is among its competing phases.", "r²SCAN can give a metal moments that are too large, or that the real one lacks, and can choose the wrong order."], "caution": "The crystal's structure or ground state is in some doubt; see the notes after the results.", "values": {"band_gap_eV": 0.0}, "structure": {"cell": {"a": 3.888, "c": 9.782}, "sites": [["Y", "2a", 0, 0, 0], ["Fe", "4b", 0, 0.5, 0.2446], ["Si", "2a", 0, 0, 0.3723], ["P", "2a", 0, 0, 0.6221]], "relaxed_in": "r²SCAN", "starting_structure": "a calculated one from the Open Quantum Materials Database"}, "ground_state": {"method": "r²SCAN", "program": "dft", "energy_above_hull_meV_per_atom": 154, "band_gap_eV": 0.0, "magnetic_order": "antiferromagnetic"}, "notes_on_the_results": {"notes": ["The remaining notes are on the crystal's structure and ground state.", "In its magnetic order, a distortion strains the crystal by up to 1.4%, which is averaged out in the structure that is given."]}, "run_times": {"this_property": ["HSE06 single point with band energies (10 atoms, 5×5×5 k-mesh, bands at 14 k-points, spin-polarised): 16 min on 16 vCPUs (AMD EPYC).", "HSE06 single point (10 atoms, 5×5×5 k-mesh, spin-polarised): 12 min on 16 vCPUs (AMD EPYC).", "Together these used 7.6 vCPU-hours."]}}